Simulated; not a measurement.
{"formula": "ThSiO4", "space_group": "P2_1/c", "property": "refractive index and optical absorption", "method": {"name": "r²SCAN by independent particles, moved to HSE06's gap, without excitons, local fields, phonons or spin–orbit coupling", "program": "dft", "known_error": "In our tests on 54 crystals with direct gaps over 1.2 eV, it missed the refractive index measured below the gap by 3% on average, while Abbe numbers were about a quarter too high, and absorption near the edge was often only half the measured."}, "notes": ["The onsets share the error of HSE06's gap. In our tests on 19 crystals other than halides to which it gave over 6 eV, HSE06 missed the measured gap, mostly an edge of absorption, by 0.65 eV on average, and was usually too narrow.", "Coordinates of k are in the reciprocal axes of the conventional cell.", "The remaining notes are on the crystal's structure and ground state.", "A real form can lie above another if it is made at high pressure or temperature. DFT can also misrank two forms, as r²SCAN puts rutile above anatase, and hcp Co above bcc.", "The gap in r²SCAN is typically 20 to 30% too narrow, by our tests."], "structure": {"cell": {"a": 6.511, "b": 6.983, "c": 8.101, "beta": 125.88}, "sites": [["Th", "4e", 0.1853, 0.1541, 0.2834], ["Si", "4e", 0.3097, 0.6622, 0.1978], ["O", "4e", 0.1076, 0.6611, 0.6118], ["O", "4e", 0.1767, 0.002, 0.7485], ["O", "4e", 0.3455, 0.6052, 0.0212], ["O", "4e", 0.3991, 0.2138, 0.12]], "relaxed_in": "r²SCAN", "starting_structure": "a measured one from the Crystallography Open Database"}, "values": {"refractive_index_at_long_wavelengths": 1.86, "electronic_permittivity": 3.44, "refractive_index_at_589_nm": 1.88, "refractive_index_at_589_nm_by_polarisation": {"along b": 1.87, "at 56° from c": 1.87, "at 21° from a": 1.88}, "birefringence_at_long_wavelengths": 0.014, "birefringence_at_589_nm": 0.014, "abbe_number": 62, "onset_of_direct_absorption_at_1_per_μm_eV": 7.1, "onset_above_band_gap_eV": 0.18, "onset_of_direct_absorption_at_10_per_μm_eV": 7.33, "direct_absorption_at_589_nm_per_μm": 0, "efficiency_of_an_ideal_solar_cell_0.5_μm_thick_by_direct_absorption_percent": 0.0}, "measured": ["Measured: refractive index 1.9 (huttonite (monazite type), single crystal, at 589 nm, mean index, natural mineral)."], "ground_state": {"method": "r²SCAN", "program": "dft", "energy_above_hull_meV_per_atom": 13, "magnetic_order": "none"}, "notes_on_the_results": {"notes": ["Every transition is moved up by 1.59 eV, which makes the least direct gap 7.03 eV, as in HSE06. The band gap in HSE06 is 6.92 eV, and without phonons nothing is absorbed between the two.", "The transition across r²SCAN's least direct gap, at a point near k = (0.39, 0, −0.67), is weak: its Kane energy 2|p|²/m is 0.06 eV, as a mean over polarisations. The first transition at that point whose mean Kane energy is 1 eV or more lies 2.10 eV higher.", "Some polarisation reaches 1 per μm at 7.04 eV, and at 7.19 eV all of them do, a spread of 0.15 eV. The first polarisation lies along b and the last at 12° from a, 90° apart.", "Up to 14 eV, the mean ε₂, smoothed, has peaks of 3.1 at 8.0 eV and 5.2 at 11.4 eV.", "The remaining notes are on the crystal's structure and ground state.", "The crystal lies 13 meV per atom above another structure of this formula, a measured one (COD 9007624) in space group I4_1/amd."]}, "run_times": {"this_property": ["HSE06 single point with band energies (24 atoms, 3×3×3 k-mesh, bands at 9 k-points): 50 s on 16 vCPUs (AMD EPYC).", "r²SCAN single point with independent-particle optics, 2 runs (24 atoms, 60 k-points): 32 s (1 k-point for the optics, 92 empty bands) and 15 min (115 empty bands) on 4 vCPUs (AMD EPYC).", "Together these used 75 vCPU-minutes."]}}